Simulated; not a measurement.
{"series": "Loss of Ph from MH3Ph as a radical, in the gas", "what_changes": "the central atom, M", "about": "These values are gathered from the members' own records, and the series may have further members that aren't given here. A pair of members is compared in the methods that have both. The methods disagree on it if two put it in opposite orders, each by more than any stated margin, and it's otherwise too close to tell if one is within that margin. Signs are counted likewise. A percentage is null where the mean size is within the margin. Agreement between methods doesn't show that they're right.", "quantities": [{"quantity": "the reaction's enthalpy at 298 K, in kJ/mol", "methods_and_checks": ["Single points, in Gaussian bases, on PBE0-D3(BJ) structures, with shared vibrational and spin–orbit terms. CCSD(T) is in a triple-zeta basis, with MP2's correction to quadruple zeta. A member may never have been made. The check that follows covers only the members that are marked as within it. On 36 measured main-group bond enthalpies (nearly all to H, halogens or alkyls, and none of them to Ga or In), ωB97M-V is off by a mean of 10 kJ/mol (3.1%), and passes the marks that were set beforehand."], "members": [{"member": "SiH3Ph", "ωB97M-V": 413.2, "PBE0-D3(BJ)": 392.5, "r²SCAN-D4": 373.2, "ωB97M(2)": 414.7, "CCSD(T)": 405.2}, {"member": "GeH3Ph", "ωB97M-V": 362.9, "PBE0-D3(BJ)": 353.6, "r²SCAN-D4": 335.1, "ωB97M(2)": 372.3, "CCSD(T)": 367.2}, {"member": "SnH3Ph", "ωB97M-V": 323.5, "PBE0-D3(BJ)": 312.3, "r²SCAN-D4": 292.9, "ωB97M(2)": 331.0, "CCSD(T)": 326.3}], "agreement": {"margin": 4.0, "all methods": {"on_each_member's_sign": {"agree": 3, "disagree": 0}, "on_each_pair's_order": {"agree": 3, "disagree": 0}}, "PBE0-D3(BJ) against ωB97M-V": {"on_each_member's_sign": {"agree": 3, "disagree": 0}, "on_each_pair's_order": {"agree": 3, "disagree": 0}, "mean_difference": -13.7, "mean_absolute_difference_as_percent_of_the_mean_size": 3.7, "mean_absolute_difference_in_changes_between_members_as_percent_of_their_mean_size": 12.7}, "r²SCAN-D4 against ωB97M-V": {"on_each_member's_sign": {"agree": 3, "disagree": 0}, "on_each_pair's_order": {"agree": 3, "disagree": 0}, "mean_difference": -32.8, "mean_absolute_difference_as_percent_of_the_mean_size": 8.9, "mean_absolute_difference_in_changes_between_members_as_percent_of_their_mean_size": 13.6}, "ωB97M(2) against ωB97M-V": {"on_each_member's_sign": {"agree": 3, "disagree": 0}, "on_each_pair's_order": {"agree": 3, "disagree": 0}, "mean_difference": 6.13, "mean_absolute_difference_as_percent_of_the_mean_size": 1.7, "mean_absolute_difference_in_changes_between_members_as_percent_of_their_mean_size": 8.8}, "CCSD(T) against ωB97M-V": {"on_each_member's_sign": {"agree": 3, "disagree": 0}, "on_each_pair's_order": {"agree": 3, "disagree": 0}, "mean_difference": -0.3, "mean_absolute_difference_as_percent_of_the_mean_size": 1.4, "mean_absolute_difference_in_changes_between_members_as_percent_of_their_mean_size": 13.7}}}, {"quantity": "the length of the bond that breaks, in Å", "methods_and_checks": ["Relaxed in PBE0-D3(BJ), in the DFT code. On 33 measured gas-phase bond lengths, PBE0-D3(BJ) is off by a mean of 0.009 Å (0.5%), and passes the marks that were set beforehand."], "members": [{"member": "SiH3Ph", "PBE0-D3(BJ)": 1.867}, {"member": "GeH3Ph", "PBE0-D3(BJ)": 1.939}, {"member": "SnH3Ph", "PBE0-D3(BJ)": 2.133}]}]}